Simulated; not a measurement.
{"title": "On SrF₂(111), one Sr atom takes 2 NH₃", "sort": "ligand addition", "process": "A model of a step in thermal atomic layer etching. Materials and reagents are varied systematically, so this pair needn't be a known or workable etch.", "surface": "SrF₂(111). The reacting atom is one of the top Sr atoms, chosen for its low coordination. It starts with 7 F as neighbours, of which no F is terminal.", "notation": "Each energy is that of its equation's right side less the left, so it's negative where energy is released. What isn't in square brackets is a gas.", "series": [{"series": "On fluorides and fluorinated surfaces, a metal atom takes 2 NH₃", "what_changes": "the surface", "here": "SrF₂(111)"}, {"series": "On the (111) face of a fluorite difluoride, a metal atom takes 2 NH₃", "what_changes": "the compound", "here": "SrF₂"}, {"series": "On SrF₂(111), one Sr atom takes 2 of a neutral base", "what_changes": "the ligand", "here": "NH₃"}, {"series": "On SrF₂(111), one Sr atom takes one NH₃ after another", "what_changes": "their number", "here": 2}], "method": {"slab": "The slab was cut from the crystal, at r²SCAN+rVV10's lattice, as a stoichiometric and nonpolar one whose ending the learned potential PET-MAD chose. Both its sides were relaxed in r²SCAN+rVV10 before its lowest atoms were held. For this record DFT relaxed all but the 18 held atoms of the slab's 81 (Sr₂₇F₅₄), in a periodic cell of 12.23 by 12.23 Å at 60° (1.29 nm²) that is 27.5 Å high.", "dft": "Plane-wave PAW DFT in our DFT code, with a cutoff of 570 eV (around which the plane waves fade out), the Γ point alone, Gaussian smearing of 0.02 eV and a dipole correction. Each gas is one molecule in a box, at the same cutoff. Structures were converged on r²SCAN+rVV10's own forces, to 0.03 eV/Å unless a doubt says otherwise, by our optimiser, in which a learned potential only chooses the next point. Each energy is then a single point with a search for lower electronic states, magnetic ones included. The values in HSE06-D3(BJ), rev-vdW-DF2, RPBE and ωB97M-V are such single points on r²SCAN+rVV10's structures, and not those methods' own minima or saddles. RPBE has no dispersion term, so can put a state that dispersion binds, as it does a large adsorbed molecule, far too high.", "search": "Each changed surface was searched with the potential PET-MAD-S 1.6, learned from r²SCAN without spin, with D3(BJ) added, in 144 to 480 relaxations from random starts, short hot dynamics, ligands placed anew and hops of anions. Only forms in which every ligand is whole and bonded to the reacting atom, and no other metal atom has moved by over 1.6 Å, were counted. Those counts include a deeper search, from new starts and with more moves of anions, for the surface without its Sr atom and 2 F. The vacancy was also searched without the limit on moves, which gained 0.1 eV at most. Molecules' shapes and spins were searched with the learned potential OrbMol-v2. DFT relaxed the lowest one or few of each, and its own lowest is given. A lower form may exist.", "crystal": "The bulk crystal is SrF₂ in the space group Fm-3m, relaxed in r²SCAN+rVV10, with a 6×6×6 mesh of k-points."}, "known_errors": ["This sort of step hasn't been checked against measurements on surfaces.", "A search with twice the effort and another seed led DFT to a form of one of the changed surfaces over 0.1 eV lower in 11 of 46 repeated cases (by up to 1.33 eV). Those repeats were made without any deeper search. On halides, slabs with 1.5 to 2.1 times the atoms changed 12 cases' energies by 0.076 eV on average (2.1% of their mean size), and by at most 0.22. VASP, on the same structures and where it found the same total moments, changed 26 cases' energies by 0.035 eV on average (1.3% of their mean size), and by at most 0.18. A finer k-mesh changed 24 cases' energies by 0.007 eV on average (0.2% of their mean size), and by at most 0.08.", "With two or more ligands on the atom, one search alone can miss a far lower form. ", "Molecules and crystals passed our check of the changes between like cases, against measured or tabulated enthalpies, which include the vibrations that these energies lack. r²SCAN+rVV10's mean errors, with their shares of the enthalpies' mean size, were 0.17 eV (5%) for 19 sublimations of halides, 0.10 eV (9%) for 13 gaseous dimers and adducts, 0.31 eV (33%) for 9 gas reactions that each exchange two to four F for Cl (half of it from InF₃ alone) and 0.33 eV (35%) for 4 reactions that form gaseous acetylacetonates. In the first two groups its values mostly lie above the enthalpies. On r²SCAN+rVV10's structures the four shares were 4, 8, 50 and 52% in HSE06-D3(BJ); 11, 10, 39 and 46% in rev-vdW-DF2; 43, 42, 41 and 53% in RPBE; 4, 5, 35 and 24% in ωB97M-V.", "Energies are electronic ones, extrapolated to no smearing, with no zero-point, thermal or entropy terms and no spin–orbit coupling. They hold for this slab and coverage, and the slab's size wasn't varied for this case.", "These are differences between minima. No barrier was calculated, nor any decomposition of the ligands, and each gas is the one written molecule, though some would condense or form larger ones."], "values": [{"quantity": "energy for the atom to leave as its plain halide", "definition": "[the starting surface] → [the surface without its Sr atom and 2 F] + SrF₂", "eV": {"r²SCAN+rVV10": 6.8, "HSE06-D3(BJ)": 6.65, "rev-vdW-DF2": 6.22, "RPBE": 5.05, "ωB97M-V": 6.88}, "agreement": "The 4 methods with dispersion agree on the sign, and span 0.66 eV, or 10% of r²SCAN+rVV10's value. RPBE, without dispersion, has the same sign as r²SCAN+rVV10."}, {"quantity": "energy of the whole removal from this site", "definition": "[the starting surface] + 2 NH₃ → [the surface without its Sr atom and 2 F] + SrF₂(NH₃)₂", "eV": {"r²SCAN+rVV10": 5.11, "HSE06-D3(BJ)": 5.01, "rev-vdW-DF2": 4.65, "RPBE": 3.79, "ωB97M-V": 5.2}, "agreement": "The 4 methods with dispersion agree on the sign, and span 0.55 eV, or 11% of r²SCAN+rVV10's value. RPBE, without dispersion, has the same sign as r²SCAN+rVV10."}, {"quantity": "energy of the whole removal from the bulk crystal", "definition": "[one Sr atom's share of the bulk crystal] + 2 NH₃ → SrF₂(NH₃)₂", "eV": {"r²SCAN+rVV10": 2.95, "HSE06-D3(BJ)": 2.94, "rev-vdW-DF2": 2.63, "RPBE": 2.03, "ωB97M-V": 2.96}, "agreement": "The 4 methods with dispersion agree on the sign, and span 0.33 eV, or 11% of r²SCAN+rVV10's value. RPBE, without dispersion, has the same sign as r²SCAN+rVV10."}], "notes": ["In 144 relaxations, from the site as it was prepared, the potential found no minimum for the Sr atom with 2 NH₃ on it, or for a state on the way to it. Most often a ligand was no longer bonded to the reacting atom. So the values that need it aren't given."], "states": {"about": "All of these are r²SCAN+rVV10's, unless a key names another method. An atom's number is its place in the cell, and a bonded neighbour is any atom within about 1.3 times the sum of the covalent radii. A slab's gap and edges are those of the whole thin slab at its k-points, surface states and underside included, so they aren't the material's own. Where a molecule has no bound empty level, its LUMO is a state of its box. The dipole is the whole cell's, and is positive where its positive end is on top. Numbers differ from state to state. Positions are those of the reacting atom, its ligands and their bonded neighbours, or of the atoms around a vacancy, with the vacuum along +z.", "each": [{"state": "the starting surface", "formula": "Sr₂₇F₅₄", "bonded_neighbours_Å": {"Sr21": "F45 2.47, F70 2.49, F71 2.49, F65 2.49, F43 2.50, F63 2.50, F44 2.50"}, "bonds_that_tie_it_to_the_surface_Å": {"Sr21": [2.47, 2.49, 2.49, 2.49, 2.5, 2.5, 2.5]}, "bader_charges_e": {"Sr21": 1.72}, "gap_eV": {"r²SCAN+rVV10": 7.2, "HSE06-D3(BJ)": 8.32}, "band_edges_from_the_vacuum_eV": {"r²SCAN+rVV10": {"highest_filled": -8.15, "lowest_empty": -0.95}, "HSE06-D3(BJ)": {"highest_filled": -9.22, "lowest_empty": -0.9}}, "dipole_e_Å": 0.0, "positions_Å": "Sr21 10.19 3.53 13.45; F43 10.19 1.17 12.61; F44 12.23 4.70 12.61; F45 10.19 3.53 10.98; F63 8.15 4.70 12.61; F65 12.23 2.35 14.26; F70 10.19 5.88 14.25; F71 8.15 2.35 14.26"}, {"state": "the surface with 1 NH₃ on its Sr atom", "formula": "Sr₂₇NH₃F₅₄", "other_starts_relaxed_by_dft_lie_higher_by_eV": [0.0, 0.22], "bonded_neighbours_Å": {"Sr21": "F63 2.51, F44 2.52, F43 2.52, F70 2.52, F71 2.53, F45 2.55, F65 2.57, N82 2.71"}, "bonds_that_tie_it_to_the_surface_Å": {"Sr21": [2.51, 2.52, 2.52, 2.52, 2.53, 2.55, 2.57]}, "ligands'_bonds_to_metal_atoms_Å": ["NH₃: N82–Sr21 2.71"], "rise_from_its_starting_place_Å": 0.08, "bader_charges_e": {"Sr21": 1.71, "N82": -1.11, "sum over the ligands": 0.03}, "gap_eV": {"r²SCAN+rVV10": 6.32, "HSE06-D3(BJ)": 7.11}, "dipole_e_Å": 0.32}, {"state": "NH₃", "formula": "NH₃", "bader_charges_e": {"N1": -1.05}}, {"state": "the surface without its Sr atom and 2 F", "formula": "Sr₂₆F₅₂", "other_starts_relaxed_by_dft_lie_higher_by_eV": [0.28, 0.48], "bonded_neighbours_Å": {"F62": "Sr20 2.35, Sr19 2.44, Sr18 2.46", "F42": "Sr26 2.36, Sr23 2.44, Sr8 2.46", "F43": "Sr21 2.41, Sr24 2.41, Sr9 2.51", "F44": "Sr9 2.38, Sr18 2.38, Sr8 2.38", "F68": "Sr19 2.34, Sr23 2.34", "Sr20": "F62 2.35, F50 2.39, F51 2.41, F69 2.43, F52 2.46, F65 2.49", "Sr26": "F42 2.36, F50 2.38, F53 2.41, F63 2.43, F56 2.46, F65 2.48", "Sr24": "F58 2.36, F61 2.40, F43 2.41, F67 2.44, F56 2.46, F64 2.47"}, "gap_eV": {"r²SCAN+rVV10": 5.98, "HSE06-D3(BJ)": 7.01}, "dipole_e_Å": 0.24, "positions_Å": "Sr20 8.00 7.05 13.36; Sr24 8.29 14.25 13.37; Sr26 6.03 10.44 13.36; F42 4.12 11.61 12.62; F43 6.28 15.40 12.67; F44 10.20 3.54 10.73; F62 8.04 4.81 12.62; F68 7.66 2.07 14.63"}, {"state": "SrF₂(NH₃)₂", "formula": "SrN₂H₆F₂", "bonded_neighbours_Å": {"Sr1": "F2 2.19, F3 2.19, H11 2.66, H5 2.66, N4 2.70, N8 2.70"}, "bader_charges_e": {"Sr1": 1.67, "F2": -0.85, "F3": -0.85, "N4": -1.17, "N8": -1.17}, "homo_lumo_gap_eV": {"r²SCAN+rVV10": 5.74, "HSE06-D3(BJ)": 6.54}, "positions_Å": "Sr1 8.52 8.74 9.61; F2 6.43 8.48 8.99; F3 9.52 8.28 11.51; N4 9.80 10.90 10.60; H5 9.98 10.18 11.30; H6 9.32 11.67 11.06; H7 10.69 11.27 10.30; N8 8.33 7.33 7.32; H9 8.45 6.32 7.27; H10 8.49 7.67 6.38; H11 7.35 7.51 7.56"}, {"state": "SrF₂", "formula": "SrF₂", "bonded_neighbours_Å": {"Sr1": "F3 2.11, F2 2.11"}, "bader_charges_e": {"Sr1": 1.68, "F3": -0.84}}]}, "run_times": ["r²SCAN+rVV10 relaxation in our DFT code, with the learned potential PET-MAD choosing the steps, 10 runs (78 to 85 atoms): 25 to 108 s each on 16 vCPUs (AMD EPYC).", "r²SCAN+rVV10 single point in our DFT code, with a search for lower electronic states, 10 runs (78 to 85 atoms): 33 to 119 s each on 16 vCPUs (AMD EPYC, Intel Xeon, Intel Xeon 6975P-C).", "search for low forms with the learned potential PET-MAD and D3(BJ), 6 runs (78 to 85 atoms): 731 to 2,594 s each on 16 vCPUs (AMD EPYC, Intel Xeon).", "search for low forms with the learned potential PET-MAD and D3(BJ) (81 atoms): 1,567 s on 32 vCPUs (AMD EPYC).", "rev-vdW-DF2 single point in our DFT code, with a search for lower electronic states, 4 runs (78 to 85 atoms): 29 to 47 s each on 16 vCPUs (AMD EPYC, Intel Xeon 6975P-C).", "RPBE single point in our DFT code, with a search for lower electronic states, 4 runs (78 to 85 atoms): 20 to 52 s each on 16 vCPUs (AMD EPYC, Intel Xeon).", "HSE06-D3(BJ) single point in our DFT code, with a search for lower electronic states, 3 runs (78 to 81 atoms): 13 to 14 s each on one H200.", "ωB97M-V single point in our DFT code, with a search for lower electronic states, 2 runs (78 to 81 atoms): 20 to 23 s each on one H200.", "HSE06-D3(BJ) single point in our DFT code, with a search for lower electronic states (85 atoms): 16 s on one H100.", "ωB97M-V single point in our DFT code, with a search for lower electronic states, 2 runs (78 to 85 atoms): 22 to 33 s each on one H100.", "search for a molecule's low forms with the learned potential OrbMol-v2, 3 runs (3 to 11 atoms): 8 to 17 s each on 8 vCPUs (AMD EPYC, Intel Xeon).", "r²SCAN+rVV10 relaxation of a molecule in our DFT code, with the learned potential OrbMol-v2 choosing the steps, 3 runs (3 to 11 atoms): 15 to 28 s each on 16 vCPUs (AMD EPYC).", "r²SCAN+rVV10 single point of a molecule in our DFT code, with a search for lower electronic states, 3 runs (3 to 11 atoms): 29 to 55 s each on 8 vCPUs (AMD EPYC).", "rev-vdW-DF2 single point of a molecule in our DFT code, with a search for lower electronic states, 3 runs (3 to 11 atoms): 23 to 50 s each on 8 vCPUs (AMD EPYC, AMD EPYC 9755).", "RPBE single point of a molecule in our DFT code, with a search for lower electronic states, 3 runs (3 to 11 atoms): 10 to 35 s each on 8 vCPUs (AMD EPYC, AMD EPYC 9755).", "HSE06-D3(BJ) single point of a molecule in our DFT code, with a search for lower electronic states, 2 runs (3 to 4 atoms): 23 to 25 s each on 8 vCPUs (AMD EPYC).", "ωB97M-V single point of a molecule in our DFT code, with a search for lower electronic states, 2 runs (3 to 4 atoms): 68 to 75 s each on 8 vCPUs (AMD EPYC).", "HSE06-D3(BJ) single point of a molecule in our DFT code, with a search for lower electronic states (11 atoms): 38 s on 16 vCPUs (AMD EPYC).", "ωB97M-V single point of a molecule in our DFT code, with a search for lower electronic states (11 atoms): 208 s on 16 vCPUs (Intel Xeon 6975P-C).", "r²SCAN+rVV10 single point of the bulk crystal in our DFT code, with a search for lower electronic states (3 atoms): 4 s on 16 vCPUs (AMD EPYC).", "rev-vdW-DF2 single point of the bulk crystal in our DFT code, with a search for lower electronic states (3 atoms): 4 s on 16 vCPUs (AMD EPYC).", "RPBE single point of the bulk crystal in our DFT code, with a search for lower electronic states (3 atoms): 3 s on 16 vCPUs (AMD EPYC).", "HSE06-D3(BJ) single point of the bulk crystal in our DFT code, with a search for lower electronic states (3 atoms): 30 s on 16 vCPUs (AMD EPYC).", "ωB97M-V single point of the bulk crystal in our DFT code, with a search for lower electronic states (3 atoms): 18 s on one H200."]}